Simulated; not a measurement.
{"formula": "CaMg2Au2", "space_group": "I4/mmm", "property": "plasma frequency and Fermi velocity", "method": {"name": "r²SCAN", "program": "The DFT code and BoltzTraP2 26.3.1", "known_error": "In our tests on 28 metals, its plasma frequencies missed the measured ones by 13% in the median and were mostly too high, most of all in the magnets Fe and FeSn, at 1.7 and 2.6 times the measured."}, "notes": ["BoltzTraP2 interpolated the bands from 444 irreducible k-points. The sums over the Fermi surface are at 300 K, without spin–orbit coupling. The plasma frequency is Drude's, unscreened. All electrons are taken to have one mean free path λ, which isn't calculated. Correlations that make electrons heavier are left out."], "structure": {"cell": {"a": 4.245, "c": 12.343}, "sites": [["Ca", "2a", 0, 0, 0], ["Mg", "4d", 0, 0.5, 0.25], ["Au", "4e", 0, 0, 0.3891]], "relaxed_in": "r²SCAN", "starting_structure": "a calculated one from the Open Quantum Materials Database"}, "values": {"plasma_frequency_eV": 6.05, "rms_fermi_velocity_1e5_m_per_s": 8.7, "resistivity_times_mean_free_path_1e-16_ohm_m2": 12.4, "lowest_plasma_frequency_eV": 6.0, "highest_plasma_frequency_eV": 6.16, "resistivity_times_mean_free_path_along_best_axis_1e-16_ohm_m2": 12.4, "resistivity_times_mean_free_path_along_worst_axis_1e-16_ohm_m2": 12.6}, "ground_state": {"method": "r²SCAN", "program": "dft", "energy_above_hull_meV_per_atom": 13, "magnetic_order": "none"}, "notes_on_the_results": {"notes": ["The plasma frequency is 6.00 eV in the ab plane and 6.16 along c, with a root mean square of 6.05. On their own k-mesh, these sums have 0.41 states per eV and atom at the Fermi level.", "The resistivity times λ is 12.4 × 10⁻¹⁶ Ω m² in the ab plane and 12.6 along c, with a harmonic mean of 12.4."]}, "run_times": {"this_property": ["r²SCAN single point with band energies, 4 runs (5 atoms, 400 k-points): from 12 s (bands at 87 k-points) to 19 s (bands at 320 k-points) on 4 vCPUs (AMD EPYC), summing to 64 s.", "r²SCAN single point with band energies (5 atoms, 400 k-points, bands at 444 k-points): 7 s on 16 vCPUs (AMD EPYC).", "BoltzTraP2, band interpolation and Boltzmann transport, 3 runs (5 atoms, 5 bands): from 11 s (444 irreducible k-points) to 12 s (180 irreducible k-points) on 4 vCPUs (Intel Xeon), summing to 35 s.", "Together these used 8.5 vCPU-minutes."]}}